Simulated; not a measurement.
{"material": "amorphous SiO₂/largely crystalline HfO₂ with an oxide layer of 50% Ge and 50% La, at 3.6×10¹⁴ cations/cm²", "family": "thinner and thicker dipole layers between amorphous silica and largely crystalline hafnia", "design": {"dopant": "La", "codopant": "Ge", "share": 50, "cations": 4}, "added_cations_1e14_per_cm2": {"Ge": 1.81, "La": 1.81}, "method": "Learned potentials made this structure. NEP89 quenched the two films, and PET-MAD relaxed them, and then, with every mass set to 25 u, melted the middle of the stack at 5000 K, held it at 3200 K for 4.5 ps, cooled it to 1400 K in 9 ps and then to 100 K, and relaxed it. r²SCAN at 500 eV (PAW, Γ point, dipole correction) then relaxed it for up to 12 steps, towards 0.12 eV/Å. Atoms tagged 0 stayed where the potentials put them, and those tagged 2 moved as one body. The undoped stacks' and crystalline oxides' values were calculated beforehand in the DFT code, with the same PAW files. A threshold shift is the vacuum step of a blank, which is the same stack with a layer of HfO₂, less this stack's. The blank's layer has as many cations as this one. What HSE06 adds to the blank is taken from a blank with eight. No cell was tested for whether bonds still join the silica to the hafnia.", "check_against_measurements": "At this dose the method failed its check. With La, Al and Y, mean shifts from the blank were 0.165 V off, where predicting no shift gives 0.166, though the three came out in the measured order. From the stack with no layer, which wasn't the check's zero, they were 0.05 V off. The measured values were interpolated or scaled from other doses, and the other elements and quantities are unchecked at this one. No measured shift was compared for Ge. Measured with La alone, in other stacks: −55 mV for each 10¹⁴/cm² (Suarez-Segovia et al., IEEE Electron Device Letters), and −0.35 V from a cap of unknown dose (Sato et al., VLSI Symposium 2008).", "limits": "There is no silicon channel, gate metal or fixed charge, and the layer was put at the interface by hand. The potentials have no explicit long-range electrostatics. PET-MAD's energies favour large dipoles more than r²SCAN's do, so it probably exaggerates differences between layers. The slab's free faces can set its gap. The melt's height is fixed by an assumed volume for each oxide, which the added thickness mostly repeats.", "note": "This is one small glass. Its step scatters from glass to glass by 0.6 to 1.2 V, depending on the layer, so only the mean of many is a prediction. A state's shares are as the DFT code divides it among the atoms, and another division would give other shares.", "zero_of_the_shifts": "The blank only adds HfO₂ to HfO₂, which should shift nothing, yet its vacuum step lies 0.21 ± 0.05 V from that of the stack with no layer, for an unknown cause. So the zero of these shifts is unsure by about that much, and those from the blank were mostly more negative than the measured ones.", "threshold_shift_of_all_cells_V": {"mean": -0.225, "standard_error": 0.069, "cells": 127, "mean_from_the_stack_with_no_layer": -0.007}, "r2SCAN": {"vacuum_step_hafnia_less_silica_eV": -2.553, "slab_gap_eV": 2.85, "highest_filled_state_shares": {"O": 0.94, "Si": 0.04, "Hf": 0.0, "La": 0.02, "Ge": 0.0}, "lowest_empty_state_shares": {"O": 0.55, "Si": 0.03, "Hf": 0.06, "La": 0.02, "Ge": 0.35}, "threshold_shift_V": 0.954, "largest_force_left_eV_per_angstrom": 0.317, "dopants": {"Ge": {"effective_coordination_number": 3.95, "oxygen_bond_angstrom": 1.785, "share_of_its_oxygens_on_Si": 0.57, "share_of_its_oxygens_on_Hf": 0.43}, "La": {"effective_coordination_number": 3.78, "oxygen_bond_angstrom": 2.332, "share_of_its_oxygens_on_Si": 0.5, "share_of_its_oxygens_on_Hf": 0.62}}, "Si_O_Si_bridges": 42, "oxygens_on_one_Si": 13, "O_O_bonds": 0}, "structure_from_the_learned_potentials": {"cell_angstrom": [10.5, 10.5, 28.0], "elements": "O O Si O O Si O Si Si O O O Si O O O O O O O O O O Si O O O O O Si Si O Si Si O O O O Si O O O O Si Si O Si Si Si O O Si Si O Si O O O Si O O O Si O Si O O Si O O O Si O O Hf O O O Hf O Hf O O O O O O Hf O O Hf O O O O O Hf O Hf O Hf O Hf O Hf Hf O Hf Hf Hf O Hf O O Hf O O Hf O Hf O Hf O O O O O O O O Hf Hf O Hf O O O O Hf O Hf O O O La O O Ge La O O O O Ge O", "tags": "10111001000001111011110001100110010111100010001010000010110100100001101012122121121112211211112112221122221222212121212211221221111211122221121211111111111", "positions_angstrom": [[6.827, 7.891, 11.478], [4.267, 9.809, 8.792], [2.248, 4.483, 10.659], [8.191, 4.381, 19.133], [1.21, 4.33, 11.916], [1.011, 0.326, 6.744], [6.202, 9.382, 6.871], [3.607, 1.74, 11.136], [4.406, 6.244, 7.213], [1.91, 1.123, 5.643], [3.037, 5.492, 7.604], [6.726, 3.792, 5.183], [10.164, 8.204, 6.632], [1.106, 6.499, 9.991], [3.464, 1.508, 12.723], [3.749, 7.71, 15.374], [7.485, 2.133, 11.696], [7.624, 4.59, 7.602], [2.202, 8.645, 9.981], [2.836, 9.409, 13.752], [5.295, 6.14, 12.908], [2.664, 0.73, 10.325], [8.337, 10.475, 7.862], [10.288, 6.881, 9.173], [7.386, 8.302, 8.91], [1.637, 3.996, 9.247], [8.356, 9.981, 10.781], [5.408, 3.419, 7.465], [9.9, 5.67, 8.167], [4.196, 8.978, 14.452], [5.381, 7.598, 12.191], [10.489, 1.35, 7.45], [3.357, 1.663, 6.17], [2.438, 7.291, 10.897], [8.288, 2.269, 6.53], [1.104, 2.688, 13.97], [3.198, 5.791, 10.777], [3.342, 3.284, 10.858], [7.962, 8.395, 10.411], [9.252, 4.658, 5.68], [2.946, 2.609, 7.45], [0.332, 9.541, 6.018], [4.055, 7.962, 11.424], [2.288, 4.052, 7.779], [7.985, 3.82, 6.211], [8.599, 2.178, 9.166], [6.124, 2.842, 11.165], [4.647, 9.438, 7.25], [2.741, 9.968, 9.314], [0.233, 6.815, 5.996], [1.908, 10.267, 7.968], [6.268, 4.406, 8.454], [8.918, 1.454, 7.768], [4.84, 5.424, 5.847], [1.592, 4.276, 13.494], [10.433, 8.205, 8.246], [1.611, 7.419, 12.305], [6.41, 3.872, 9.953], [7.622, 9.087, 7.525], [9.203, 7.35, 10.37], [4.16, 0.255, 6.397], [5.475, 5.844, 8.422], [5.924, 4.362, 16.371], [4.175, 7.852, 7.003], [10.364, 5.351, 6.635], [8.543, 8.26, 6.472], [1.026, 4.237, 6.778], [4.826, 4.676, 13.395], [5.519, 4.421, 14.851], [4.233, 2.712, 5.253], [5.181, 1.599, 10.726], [5.255, 3.833, 5.868], [4.582, 10.412, 15.179], [6.736, 0.767, 22.756], [6.801, 2.624, 18.748], [6.739, 4.267, 22.766], [1.484, 0.765, 22.757], [6.501, 0.332, 16.903], [2.78, 9.508, 22.388], [9.231, 8.297, 15.516], [6.829, 5.882, 18.735], [9.506, 2.515, 20.997], [5.779, 0.824, 19.139], [2.987, 1.724, 16.119], [5.558, 3.616, 12.444], [9.177, 7.767, 22.809], [6.784, 6.014, 20.805], [2.648, 0.888, 14.334], [2.99, 1.023, 18.688], [6.78, 9.517, 20.799], [1.479, 5.932, 18.712], [0.763, 9.584, 17.096], [2.675, 4.389, 18.332], [5.57, 7.68, 19.123], [6.785, 2.524, 20.803], [8.087, 7.46, 18.488], [9.437, 4.104, 17.609], [1.532, 6.011, 20.805], [2.782, 2.511, 22.39], [6.736, 7.768, 22.758], [6.775, 9.417, 18.437], [5.654, 4.23, 19.261], [8.032, 9.514, 22.383], [4.252, 9.51, 20.997], [0.118, 0.765, 21.283], [8.033, 2.513, 22.387], [6.277, 8.362, 16.715], [8.033, 6.014, 22.39], [2.781, 6.009, 22.392], [0.118, 7.764, 21.284], [3.926, 7.761, 22.815], [4.497, 0.904, 17.124], [3.93, 4.26, 22.817], [5.559, 2.891, 17.042], [5.367, 7.762, 21.287], [0.427, 7.888, 19.16], [4.255, 6.012, 21.004], [9.974, 0.842, 17.183], [1.484, 7.761, 22.76], [0.121, 4.264, 21.287], [0.425, 2.679, 17.096], [2.014, 9.576, 18.681], [9.177, 0.762, 22.808], [9.504, 9.515, 20.991], [8.681, 9.859, 17.819], [3.925, 0.756, 22.81], [1.535, 2.521, 20.803], [0.434, 0.787, 19.04], [0.28, 4.175, 19.197], [2.705, 7.452, 18.247], [4.466, 7.56, 17.235], [5.372, 4.264, 21.291], [5.306, 5.674, 17.174], [1.797, 2.643, 18.643], [9.105, 1.222, 15.086], [4.257, 2.514, 21.003], [1.531, 9.512, 20.801], [9.18, 4.262, 22.81], [5.366, 0.762, 21.285], [8.547, 2.172, 17.841], [9.694, 8.015, 17.445], [1.488, 4.264, 22.765], [0.775, 0.129, 14.2], [9.505, 6.014, 21.001], [7.388, 9.702, 15.114], [7.509, 4.651, 16.757], [10.406, 5.985, 17.33], [8.652, 1.234, 10.785], [1.03, 7.711, 14.249], [3.927, 9.52, 17.716], [0.914, 5.38, 14.413], [9.966, 1.407, 11.986], [5.524, 8.634, 13.553], [10.258, 1.462, 13.73], [3.242, 4.395, 13.616]]}, "structure_after_r2SCAN": {"cell_angstrom": [10.5, 10.5, 28.0], "elements": "O O Si O O Si O Si Si O O O Si O O O O O O O O O O Si O O O O O Si Si O Si Si O O O O Si O O O O Si Si O Si Si Si O O Si Si O Si O O O Si O O O Si O Si O O Si O O O Si O O Hf O O O Hf O Hf O O O O O O Hf O O Hf O O O O O Hf O Hf O Hf O Hf O Hf Hf O Hf Hf Hf O Hf O O Hf O O Hf O Hf O Hf O O O O O O O O Hf Hf O Hf O O O O Hf O Hf O O O La O O Ge La O O O O Ge O", "tags": "10111001000001111011110001100110010111100010001010000010110100100001101012122121121112211211112112221122221222212121212211221221111211122221121211111111111", "positions_angstrom": [[6.882, 7.939, 11.483], [4.267, 9.809, 8.792], [2.227, 4.538, 10.598], [8.435, 4.462, 18.853], [1.185, 4.454, 11.856], [1.011, 0.326, 6.744], [6.202, 9.382, 6.871], [3.608, 1.782, 11.108], [4.406, 6.244, 7.213], [1.91, 1.123, 5.643], [3.037, 5.492, 7.604], [6.726, 3.792, 5.183], [10.164, 8.204, 6.632], [1.122, 6.5, 9.975], [3.522, 1.587, 12.712], [3.758, 7.873, 15.187], [7.493, 2.088, 11.677], [7.624, 4.59, 7.602], [2.159, 8.674, 9.976], [2.71, 9.637, 13.671], [5.304, 6.242, 12.848], [2.674, 0.734, 10.336], [8.337, 10.475, 7.862], [10.288, 6.881, 9.173], [7.386, 8.302, 8.91], [1.597, 3.999, 9.223], [8.421, 9.978, 10.774], [5.408, 3.419, 7.465], [9.9, 5.67, 8.167], [4.115, 9.172, 14.274], [5.39, 7.678, 12.091], [10.489, 1.35, 7.45], [3.357, 1.663, 6.17], [2.492, 7.3, 10.824], [8.288, 2.269, 6.53], [1.165, 2.782, 13.822], [3.243, 5.799, 10.681], [3.283, 3.311, 10.843], [7.996, 8.409, 10.387], [9.252, 4.658, 5.68], [2.946, 2.609, 7.45], [0.332, 9.541, 6.018], [4.113, 7.992, 11.234], [2.288, 4.052, 7.779], [7.985, 3.82, 6.211], [8.599, 2.178, 9.166], [6.156, 2.832, 11.118], [4.647, 9.438, 7.25], [2.743, 9.982, 9.312], [0.233, 6.815, 5.996], [1.908, 10.267, 7.968], [6.268, 4.406, 8.454], [8.918, 1.454, 7.768], [4.84, 5.424, 5.847], [1.629, 4.38, 13.404], [10.433, 8.205, 8.246], [1.787, 7.378, 12.3], [6.482, 3.865, 9.931], [7.622, 9.087, 7.525], [9.208, 7.337, 10.363], [4.16, 0.255, 6.397], [5.475, 5.844, 8.422], [6.053, 4.408, 16.175], [4.175, 7.852, 7.003], [10.364, 5.351, 6.635], [8.543, 8.26, 6.472], [1.026, 4.237, 6.778], [4.851, 4.752, 13.266], [5.584, 4.452, 14.683], [4.233, 2.712, 5.253], [5.173, 1.631, 10.665], [5.255, 3.833, 5.868], [4.515, 10.577, 15.044], [6.984, 0.83, 22.461], [7.075, 2.715, 18.465], [6.987, 4.33, 22.471], [1.733, 0.828, 22.462], [6.631, 0.327, 16.604], [3.028, 9.571, 22.093], [9.377, 8.348, 15.281], [7.046, 5.957, 18.443], [9.754, 2.578, 20.702], [6.039, 0.896, 18.854], [3.058, 1.924, 16.184], [5.568, 3.672, 12.336], [9.426, 7.83, 22.514], [7.032, 6.077, 20.509], [2.668, 1.115, 14.354], [3.247, 1.056, 18.573], [7.029, 9.58, 20.504], [1.688, 5.964, 18.421], [0.976, 9.544, 16.835], [2.882, 4.454, 18.001], [5.773, 7.738, 18.845], [7.033, 2.587, 20.507], [8.269, 7.584, 18.267], [9.658, 4.154, 17.308], [1.781, 6.074, 20.509], [3.031, 2.574, 22.095], [6.985, 7.831, 22.463], [6.988, 9.468, 18.156], [5.899, 4.31, 18.975], [8.28, 9.577, 22.088], [4.501, 9.573, 20.702], [0.367, 0.828, 20.988], [8.281, 2.576, 22.092], [6.456, 8.376, 16.437], [8.281, 6.077, 22.094], [3.03, 6.072, 22.097], [0.366, 7.827, 20.988], [4.174, 7.824, 22.52], [4.689, 0.975, 16.995], [4.179, 4.322, 22.521], [5.742, 2.923, 16.824], [5.615, 7.824, 20.992], [0.625, 7.944, 18.904], [4.503, 6.075, 20.709], [10.19, 0.866, 16.776], [1.733, 7.824, 22.464], [0.37, 4.328, 20.992], [0.579, 2.742, 16.728], [2.221, 9.636, 18.423], [9.426, 0.825, 22.513], [9.752, 9.578, 20.696], [8.873, 9.942, 17.498], [4.174, 0.819, 22.515], [1.783, 2.584, 20.508], [0.686, 0.847, 18.661], [0.514, 4.193, 18.876], [2.912, 7.491, 18.024], [4.637, 7.624, 16.982], [5.62, 4.327, 20.996], [5.458, 5.743, 16.941], [2.038, 2.661, 18.21], [8.952, 1.43, 14.844], [4.506, 2.577, 20.708], [1.779, 9.575, 20.506], [9.429, 4.325, 22.515], [5.615, 0.825, 20.99], [8.783, 2.224, 17.553], [9.88, 8.092, 17.225], [1.736, 4.327, 22.47], [0.725, 0.451, 14.597], [9.754, 6.077, 20.705], [7.484, 9.706, 14.818], [7.645, 4.692, 16.535], [10.59, 6.075, 17.072], [8.683, 1.235, 10.746], [1.118, 7.729, 14.222], [4.146, 9.567, 17.523], [0.942, 5.407, 14.396], [10.036, 1.376, 11.932], [5.433, 8.809, 13.37], [10.243, 1.628, 13.658], [3.272, 4.484, 13.526]]}, "run_times": ["melt and quench of 2 cells with the learned potential PET-MAD, 64 runs (155 atoms): 2,180 to 5,433 s each on 4 vCPUs (AMD EPYC, Intel Xeon).", "r²SCAN relaxation, 128 runs (155 atoms): 104 to 811 s each on 16 vCPUs (AMD EPYC, Intel Xeon).", "HSE06 single point, 4 runs (155 atoms): 494 to 588 s each on 16 vCPUs (AMD EPYC)."]}